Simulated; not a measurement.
{"formula": "LuCuAs2", "space_group": "P4/nmm", "property": "Seebeck coefficient against doping and temperature", "of": {"carriers": "electrons"}, "method": {"name": "Boltzmann equation at a constant relaxation time, on r²SCAN's bands with spin–orbit coupling", "program": "The DFT code and BoltzTraP2 26.3.1", "known_error": "In our tests on six undoped semimetals at 300 K, it had the wrong sign in four, and missed the measured coefficients by 9 to 177 μV/K. In later tests with the DFT code on ScAs and WSi₂, whose bands overlap by over 1 eV, it had the right signs, and missed their small coefficients by up to 7 μV/K. Our only test on a doped crystal whose bands overlap by over 0.1 eV in r²SCAN was Cu₃SbSe₄, which is really a semiconductor, and there it missed measured coefficients by up to 340 μV/K."}, "notes": ["Each mass is that of one parabolic band with as many electrons and the same conductivity or Seebeck coefficient. Those are of the electrons alone, and count the undoped crystal's own among them. The Seebeck mass is null where no such band was found.", "While one sign of carrier conducts, the coefficient depends on how the relaxation time changes with energy, and not on its length. The second set of values has scattering in proportion to the density of states, which in doped crystals missed measurements by more, nearly always falling short, and sometimes had the wrong sign. Among undoped semimetals it had the measured sign in CoSi, NbP, NbAs, TaAs and ScAs, but on r²SCAN's bands not in Fe₂VAl.", "Doping only moves the Fermi level in the static crystal's bands, which is crude at 10²¹ per cm³. Phonon drag and polarons are left out, and whether the crystal can be so doped or so heated isn't calculated."], "caution": "Some of these results are doubtful; see the notes after them.", "values": {"seebeck_coefficient_microvolt_per_K": null}, "structure": {"origin_choice": 2, "cell": {"a": 3.835, "c": 9.731}, "sites": [["Lu", "2c", 0.25, 0.25, 0.2667], ["Cu", "2a", 0.75, 0.25, 0], ["As", "2b", 0.75, 0.25, 0.5], ["As", "2c", 0.25, 0.25, 0.8367]], "relaxed_in": "r²SCAN", "starting_structure": "a calculated one from the Materials Project"}, "ground_state": {"method": "r²SCAN", "program": "dft", "energy_above_hull_meV_per_atom": 6, "magnetic_order": "none"}, "notes_on_the_results": {"notes": ["The interpolation misses further points by about 26 meV, which is more than our check allows. So the figures are only a guide, and aren't counted as this crystal's values.", "The undoped crystal's own electrons and holes change the coefficient by 10 μV/K or more up to 10²¹ per cm³ at 300 K, up to 10²¹ at 600 K and up to 10²¹ at 900 K, and the second set's often at heavier doping and lower temperature too. Those values hang on the overlap, and on giving electrons and holes the same relaxation time. r²SCAN can close a real gap.", "The bands have an overlap of 1.19 eV, against an overlap of 0.88 eV without spin–orbit coupling. A narrow gap or an overlap can change much with the method, and these results with it.", "Within 0.3 eV of their bottom, the conduction bands have minima at a point near k = (0.48, 0, 0) (4 valleys), at a point near k = (0.24, 0.16, 0.5) (8 valleys, 0.22 eV higher), at a point near k = (0.2, 0.2, 0.36) (8 valleys, 0.23 eV higher) and at a point near k = (0.2, 0.19, 0.5) (4 valleys, 0.24 eV higher). Here k is in the reciprocal axes of the conventional cell. Valleys with a barrier of under 15 meV between them count as one.", "BoltzTraP2 interpolated the bands from 683 k-points that symmetry leaves distinct, and misses further points in and around the overlap by about 26 meV.", "If the real crystal has a gap, even HSE06 may leave it too narrow or closed, since the structure was relaxed without one, which can move the bonds that set it.", "The undoped values hang on the overlap, and the coefficient above all on the assumption that electrons and holes have the same relaxation time.", "The values without an axis are for grains of all orientations side by side. It can conduct under 5% as well along c as it does at best, so the coefficient there is of little use, and a few carriers of the other sign can set it.", "The highest power factor is sought among the dopings of 10¹⁷ to 10²¹ per cm³ that give the coefficient the carriers' own sign, and leave the Fermi level within 0.5 eV of the overlap. At 300, 600 and 900 K it is still rising at one of those limits. At 300, 600 and 900 K its coefficient is under 100 μV/K in size, so the carriers' own conduction of heat would leave a poor thermoelectric."]}, "run_times": {"this_property": ["r²SCAN+SOC single point with band energies, 5 runs (8 atoms, 384 k-points): from 19 s (bands at 40 k-points) to 45 s (bands at 258 k-points) on 16 vCPUs (AMD EPYC), summing to 2.8 min.", "BoltzTraP2, band interpolation and Boltzmann transport (8 atoms, 10 bands, 683 irreducible k-points): 16 s on 4 vCPUs (Intel Xeon).", "BoltzTraP2, band interpolation and search for valleys (8 atoms, 10 bands, 683 irreducible k-points): 14 s on 4 vCPUs (Intel Xeon).", "Together these used 47 vCPU-minutes."]}}